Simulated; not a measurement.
{"material": "amorphous BeO on Ge", "family": "amorphous insulators on silicon, germanium and other cubic channels", "design": {"channel": "Ge", "host": "Be", "guest": null, "share": 0.5, "nitrogen": 0}, "what": "one periodic stack of amorphous BeO and Ge(001), with two interfaces", "formula": "Be93Ge88O109", "method": "A stack is periodic, with two abrupt interfaces on Ge(001), and has no native oxide, interlayer, hydrogen or fixed charge. The insulator has just enough extra anions to take the electrons of the faces' cut bonds. The insulator was melted and quenched between the faces by the learned potential PET-MAD, with every mass set to 25 u, under restraints that keep the channel whole, its back bonds free of anions, the anions apart and the film unpolarised. Then r²SCAN relaxed it for up to about eight steps at one k-point, with the channel's inner planes held, and lined up the two sides by the potentials at their atoms. The insulator's edges are medians over 6 cells of the glass alone, which PET-MAD quenched and r²SCAN relaxed. They are from PBE0 with 1/ε∞ of exact exchange, in one snapshot of PET-MAD's zero-point and 300 K vibrations. The channel's edges are HSE06's at r²SCAN's lattice, with the valence edge raised as spin–orbit coupling raises r²SCAN's. The code is our DFT code, but for the channel's lattice and spin–orbit shift and the glass's ε∞, which are VASP's.", "check_against_measurements": {"summary": "This method failed its check, against internal photoemission from one group on 12 channels and photoemission from seven groups on silicon. Between channels, a change in the insulator's conduction edge over the channel's valence edge was 0.68 eV off (root mean square), where 0.5 was allowed and predicting no change gives 0.70. A change of insulator was 0.69 eV off for electrons, against 0.64, and 0.87 for holes, against 0.92. Without silica, both were about twice as far off as predicting no change. Against internal photoemission, the conduction edges of insulators other than silica lay 0.5 eV too low on silicon, on average, and 0.5 eV too high on germanium. Barriers for holes were 0.7 eV too high on average, and Al₂O₃'s and HfO₂'s on silicon 0.9 to 2.3 eV too high. Nine of the alloy channels weren't compared, SiGe among them. The channel's gap, which the barrier for electrons subtracts, is unchecked, as are the density, the permittivity and the bonds.", "properties": {}}, "caveats": ["The potential feels no long-range field, and it sets where the ions near the interface end up, and so the interface's dipole. Melting eight pairs again in r²SCAN moved their mean barriers by up to 0.7 eV, and the standard errors leave that out.", "A stack has a gap if r²SCAN gives it over 0.3 eV at its one k-point. The others are averaged in, and the mean is unsound if they are the majority.", "By our own rule, a cell is partly crystallised if its cations' strongest Bragg peak is over half a perfect crystal's. Glassy ones have 0.15 to 0.4 of it, and some lie between.", "The hybrid's gaps of these glasses can miss those of real films by about 2 eV either way. Silica's is 9.9 eV against a measured 8.9 (Afanas'ev and Stesmans, 2000)."], "this_stack": {"electron_barrier_ev": 3.306, "hole_barrier_ev": 4.411, "r2scan_gap_at_one_k_point_ev": 0.834}, "mean_of_all_stacks": {"electron_barrier_ev": 4.062, "hole_barrier_ev": 3.655, "percent_with_a_gap": 100.0}, "partly_crystallised": false, "strongest_bragg_peak_of_the_cations": 0.108, "mean_atom_of_the_channel_faces": {"bonds_to_insulator_anions": 2.125, "bonds_to_insulator_cations": 0.062, "bonds_along_the_face": 0.0, "share_with_under_four_bonds": 0.0}, "largest_force_left_ev_angstrom": 0.086, "quench_ps": 14.7, "structure_from_learned_potential": {"lattice_angstrom": [[11.361, 0.0, 0.0], [0.0, 11.361, 0.0], [0.0, 0.0, 30.513]], "sites_fractional": [["Ge", 0.9854, 0.9608, 0.4727], ["Ge", 0.2674, 0.2508, 0.4654], ["Ge", 0.9946, 0.4998, 0.4542], ["Ge", 0.2185, 0.7173, 0.4692], ["Ge", 0.5231, 0.9875, 0.4632], ["Ge", 0.7841, 0.2766, 0.4664], ["Ge", 0.5154, 0.5354, 0.4615], ["Ge", 0.7793, 0.7304, 0.4872], ["Ge", 0.1354, 0.3689, 0.4182], ["Ge", 0.3757, 0.1086, 0.4209], ["Ge", 0.1251, 0.8708, 0.4211], ["Ge", 0.3664, 0.6302, 0.4173], ["Ge", 0.6281, 0.3772, 0.4215], ["Ge", 0.8782, 0.1141, 0.4244], ["Ge", 0.6511, 0.8547, 0.4222], ["Ge", 0.8604, 0.6329, 0.4171], ["Ge", 0.0006, 0.2442, 0.3751], ["Ge", 0.2488, 0.9951, 0.3733], ["Ge", 0.9982, 0.7504, 0.3731], ["Ge", 0.2498, 0.4982, 0.3714], ["Ge", 0.4984, 0.2461, 0.3758], ["Ge", 0.7494, 0.999, 0.3742], ["Ge", 0.5037, 0.7551, 0.3739], ["Ge", 0.747, 0.498, 0.3718], ["Ge", 0.125, 0.125, 0.3258], ["Ge", 0.375, 0.375, 0.3258], ["Ge", 0.125, 0.625, 0.3258], ["Ge", 0.375, 0.875, 0.3258], ["Ge", 0.625, 0.125, 0.3258], ["Ge", 0.875, 0.375, 0.3258], ["Ge", 0.625, 0.625, 0.3258], ["Ge", 0.875, 0.875, 0.3258], ["Ge", 0.0, 0.0, 0.2792], ["Ge", 0.25, 0.25, 0.2792], ["Ge", 0.0, 0.5, 0.2792], ["Ge", 0.25, 0.75, 0.2792], ["Ge", 0.5, 0.0, 0.2792], ["Ge", 0.75, 0.25, 0.2792], ["Ge", 0.5, 0.5, 0.2792], ["Ge", 0.75, 0.75, 0.2792], ["Ge", 0.125, 0.375, 0.2327], ["Ge", 0.375, 0.125, 0.2327], ["Ge", 0.125, 0.875, 0.2327], ["Ge", 0.375, 0.625, 0.2327], ["Ge", 0.625, 0.375, 0.2327], ["Ge", 0.875, 0.125, 0.2327], ["Ge", 0.625, 0.875, 0.2327], ["Ge", 0.875, 0.625, 0.2327], ["Ge", 0.0, 0.25, 0.1862], ["Ge", 0.25, 0.0, 0.1862], ["Ge", 0.0, 0.75, 0.1862], ["Ge", 0.25, 0.5, 0.1862], ["Ge", 0.5, 0.25, 0.1862], ["Ge", 0.75, 0.0, 0.1862], ["Ge", 0.5, 0.75, 0.1862], ["Ge", 0.75, 0.5, 0.1862], ["Ge", 0.125, 0.125, 0.1396], ["Ge", 0.375, 0.375, 0.1396], ["Ge", 0.125, 0.625, 0.1396], ["Ge", 0.375, 0.875, 0.1396], ["Ge", 0.625, 0.125, 0.1396], ["Ge", 0.875, 0.375, 0.1396], ["Ge", 0.625, 0.625, 0.1396], ["Ge", 0.875, 0.875, 0.1396], ["Ge", 0.0018, 0.0005, 0.0897], ["Ge", 0.2521, 0.2498, 0.091], ["Ge", 0.9985, 0.5049, 0.0964], ["Ge", 0.2475, 0.7576, 0.0929], ["Ge", 0.4943, 0.0069, 0.0923], ["Ge", 0.7533, 0.2453, 0.0937], ["Ge", 0.5023, 0.5012, 0.0904], ["Ge", 0.7465, 0.7533, 0.0908], ["Ge", 0.1281, 0.3891, 0.0521], ["Ge", 0.3751, 0.1289, 0.0399], ["Ge", 0.1307, 0.8815, 0.041], ["Ge", 0.3761, 0.6392, 0.048], ["Ge", 0.633, 0.3671, 0.0463], ["Ge", 0.8768, 0.1277, 0.044], ["Ge", 0.6228, 0.8892, 0.0465], ["Ge", 0.8868, 0.6311, 0.0482], ["Ge", 0.0048, 0.2709, 0.0057], ["Ge", 0.2624, 0.9959, 0.9858], ["Ge", 0.0285, 0.7286, 0.9981], ["Ge", 0.2394, 0.5245, 0.005], ["Ge", 0.5298, 0.2295, 0.9951], ["Ge", 0.737, 0.0171, 0.9965], ["Ge", 0.4779, 0.7855, 0.0013], ["Ge", 0.7955, 0.4696, 0.008], ["O", 0.4698, 0.5105, 0.517], ["Be", 0.4472, 0.3763, 0.5223], ["Be", 0.9384, 0.4039, 0.9196], ["O", 0.6238, 0.7823, 0.8494], ["Be", 0.1626, 0.9043, 0.8079], ["O", 0.1266, 0.0029, 0.7745], ["Be", 0.6278, 0.6258, 0.945], ["O", 0.0747, 0.4536, 0.6238], ["O", 0.0608, 0.6933, 0.8546], ["O", 0.5231, 0.4536, 0.6957], ["Be", 0.4975, 0.7847, 0.8719], ["O", 0.5767, 0.0822, 0.5721], ["Be", 0.072, 0.184, 0.6802], ["O", 0.6705, 0.511, 0.5583], ["Be", 0.8522, 0.4893, 0.721], ["Be", 0.2613, 0.6721, 0.7696], ["O", 0.2663, 0.3654, 0.821], ["Be", 0.0477, 0.9529, 0.7191], ["O", 0.8906, 0.8605, 0.8785], ["Be", 0.6992, 0.2422, 0.6291], ["Be", 0.8798, 0.8684, 0.9297], ["O", 0.3123, 0.0898, 0.6426], ["Be", 0.2474, 0.0321, 0.6795], ["Be", 0.7039, 0.7929, 0.5869], ["Be", 0.5305, 0.6578, 0.6148], ["Be", 0.7217, 0.4885, 0.9148], ["O", 0.0031, 0.2223, 0.8059], ["O", 0.3148, 0.4005, 0.7325], ["O", 0.2904, 0.5364, 0.6595], ["Be", 0.4952, 0.5937, 0.7849], ["O", 0.7524, 0.2363, 0.5232], ["O", 0.4863, 0.8991, 0.5158], ["O", 0.5799, 0.5552, 0.8246], ["O", 0.661, 0.1308, 0.6529], ["Be", 0.0879, 0.9151, 0.5582], ["O", 0.3586, 0.5861, 0.7854], ["Be", 0.9474, 0.1823, 0.891], ["O", 0.8245, 0.1857, 0.8617], ["Be", 0.5826, 0.7685, 0.7291], ["Be", 0.478, 0.1864, 0.5704], ["Be", 0.1428, 0.7121, 0.7104], ["Be", 0.6906, 0.0481, 0.7741], ["O", 0.8852, 0.5575, 0.6273], ["Be", 0.6397, 0.1602, 0.7008], ["O", 0.3896, 0.902, 0.5882], ["Be", 0.493, 0.4084, 0.6488], ["Be", 0.0808, 0.7136, 0.799], ["Be", 0.747, 0.3156, 0.8599], ["Be", 0.2992, 0.229, 0.6385], ["O", 0.943, 0.02, 0.8184], ["Be", 0.9743, 0.9644, 0.8657], ["Be", 0.4604, 0.9987, 0.5573], ["Be", 0.2447, 0.2338, 0.8115], ["Be", 0.5941, 0.4262, 0.8077], ["O", 0.5631, 0.7286, 0.9598], ["O", 0.51, 0.3147, 0.5607], ["O", 0.9036, 0.3796, 0.9763], ["O", 0.8833, 0.805, 0.6504], ["O", 0.182, 0.2855, 0.681], ["Be", 0.0713, 0.0441, 0.6272], ["Be", 0.1678, 0.5688, 0.6301], ["Be", 0.8571, 0.9197, 0.6255], ["O", 0.6256, 0.0278, 0.8476], ["O", 0.439, 0.9074, 0.8825], ["O", 0.9656, 0.7847, 0.9519], ["Be", 0.1449, 0.0355, 0.8873], ["Be", 0.7426, 0.7973, 0.6576], ["O", 0.8013, 0.5726, 0.7648], ["O", 0.71, 0.8077, 0.5356], ["Be", 0.3514, 0.8535, 0.7263], ["O", 0.4838, 0.5187, 0.6097], ["Be", 0.1453, 0.7925, 0.874], ["Be", 0.8239, 0.2998, 0.5607], ["O", 0.7202, 0.9062, 0.6166], ["O", 0.4345, 0.664, 0.8777], ["Be", 0.6894, 0.1389, 0.867], ["Be", 0.7628, 0.5823, 0.6435], ["Be", 0.5778, 0.784, 0.5237], ["O", 0.8898, 0.3926, 0.4754], ["Be", 0.9966, 0.5491, 0.6591], ["O", 0.119, 0.2162, 0.9732], ["Be", 0.2892, 0.418, 0.8689], ["Be", 0.0975, 0.577, 0.8836], ["O", 0.7055, 0.8085, 0.7076], ["O", 0.2408, 0.6098, 0.5882], ["O", 0.8224, 0.6395, 0.8469], ["O", 0.7922, 0.9539, 0.95], ["Be", 0.5693, 0.5907, 0.5382], ["O", 0.2012, 0.1352, 0.8474], ["O", 0.3919, 0.333, 0.4806], ["O", 0.8083, 0.4151, 0.8897], ["Be", 0.9515, 0.4662, 0.5999], ["Be", 0.8045, 0.5219, 0.5472], ["O", 0.6319, 0.5769, 0.8976], ["Be", 0.1221, 0.3143, 0.6245], ["O", 0.2448, 0.009, 0.9263], ["O", 0.0891, 0.3757, 0.7568], ["O", 0.206, 0.784, 0.7964], ["O", 0.7373, 0.5209, 0.6908], ["Be", 0.9156, 0.1536, 0.6159], ["O", 0.3889, 0.3235, 0.6528], ["Be", 0.8969, 0.5143, 0.8635], ["Be", 0.0697, 0.507, 0.7418], ["Be", 0.6717, 0.9001, 0.8336], ["O", 0.2495, 0.7729, 0.903], ["O", 0.0882, 0.6272, 0.4883], ["Be", 0.3306, 0.8835, 0.9145], ["O", 0.92, 0.817, 0.4883], ["O", 0.0735, 0.7743, 0.5552], ["O", 0.8651, 0.632, 0.5242], ["Be", 0.6219, 0.0184, 0.6266], ["O", 0.1089, 0.0419, 0.6817], ["O", 0.6309, 0.2572, 0.8769], ["O", 0.4855, 0.3988, 0.781], ["O", 0.6346, 0.1242, 0.9757], ["O", 0.1198, 0.9189, 0.8567], ["O", 0.9009, 0.9662, 0.7345], ["O", 0.9353, 0.0206, 0.6181], ["Be", 0.4903, 0.0297, 0.8698], ["O", 0.2846, 0.7533, 0.5225], ["O", 0.6671, 0.2847, 0.7173], ["Be", 0.3485, 0.5514, 0.6109], ["Be", 0.5021, 0.27, 0.892], ["Be", 0.3434, 0.4427, 0.7861], ["O", 0.288, 0.7297, 0.7156], ["O", 0.8567, 0.3669, 0.7477], ["O", 0.4777, 0.2869, 0.9459], ["O", 0.9469, 0.4546, 0.8198], ["O", 0.4366, 0.7241, 0.6462], ["O", 0.1326, 0.6208, 0.9803], ["Be", 0.4546, 0.3997, 0.7326], ["Be", 0.6476, 0.4007, 0.6871], ["Be", 0.2487, 0.1993, 0.5551], ["O", 0.433, 0.4178, 0.8841], ["O", 0.0118, 0.0666, 0.8975], ["Be", 0.4481, 0.8582, 0.6329], ["Be", 0.9235, 0.7448, 0.8551], ["Be", 0.9757, 0.3038, 0.7408], ["O", 0.6133, 0.0964, 0.4857], ["Be", 0.895, 0.9149, 0.7897], ["Be", 0.5019, 0.5438, 0.8732], ["O", 0.0897, 0.659, 0.66], ["O", 0.3742, 0.8805, 0.9715], ["Be", 0.2925, 0.0169, 0.5991], ["O", 0.0359, 0.2021, 0.6295], ["O", 0.3025, 0.9802, 0.7214], ["O", 0.9364, 0.7747, 0.7953], ["O", 0.8866, 0.4175, 0.5608], ["O", 0.6324, 0.3634, 0.6327], ["Be", 0.9906, 0.7139, 0.5195], ["Be", 0.3703, 0.3733, 0.9329], ["Be", 0.2364, 0.0621, 0.7535], ["O", 0.7906, 0.1495, 0.7733], ["Be", 0.586, 0.4222, 0.5862], ["O", 0.0379, 0.9992, 0.5233], ["Be", 0.7779, 0.8924, 0.7354], ["O", 0.1232, 0.6246, 0.7571], ["O", 0.976, 0.5141, 0.7063], ["O", 0.5248, 0.9502, 0.6554], ["O", 0.719, 0.5313, 0.963], ["O", 0.3644, 0.11, 0.5595], ["O", 0.6156, 0.0524, 0.7317], ["Be", 0.8321, 0.4427, 0.7912], ["Be", 0.5356, 0.9616, 0.706], ["Be", 0.3485, 0.6587, 0.6774], ["O", 0.6805, 0.6902, 0.6256], ["Be", 0.8871, 0.1044, 0.7372], ["O", 0.5773, 0.6463, 0.7475], ["Be", 0.0047, 0.7697, 0.6674], ["O", 0.2577, 0.298, 0.9073], ["Be", 0.2107, 0.3055, 0.7345], ["Be", 0.7453, 0.2858, 0.7597], ["O", 0.8127, 0.23, 0.6029], ["Be", 0.1917, 0.705, 0.5584], ["O", 0.9868, 0.5239, 0.9027], ["Be", 0.6536, 0.1346, 0.5304], ["O", 0.2275, 0.5414, 0.881], ["O", 0.4845, 0.8565, 0.7325], ["Be", 0.3978, 0.8043, 0.5484], ["O", 0.3305, 0.4619, 0.9673], ["Be", 0.0348, 0.3567, 0.8063], ["Be", 0.67, 0.6486, 0.8523], ["O", 0.6068, 0.6604, 0.49], ["Be", 0.8505, 0.6644, 0.7971], ["O", 0.189, 0.2131, 0.5113], ["O", 0.0673, 0.8248, 0.7071], ["Be", 0.0709, 0.0988, 0.8091], ["O", 0.2438, 0.1929, 0.7631], ["O", 0.9692, 0.1903, 0.7152], ["O", 0.7439, 0.9185, 0.7865], ["O", 0.7191, 0.3651, 0.8078], ["Be", 0.2989, 0.1806, 0.8826], ["Be", 0.1319, 0.2726, 0.9272], ["O", 0.2289, 0.2721, 0.5961], ["O", 0.01, 0.294, 0.9054], ["Be", 0.2999, 0.4004, 0.6803], ["Be", 0.691, 0.5895, 0.7334], ["Be", 0.3052, 0.6532, 0.8889], ["Be", 0.8833, 0.1495, 0.8163], ["O", 0.5126, 0.714, 0.5629], ["O", 0.159, 0.9796, 0.595], ["O", 0.4292, 0.1519, 0.8767]]}, "structure_after_r2scan": {"lattice_angstrom": [[11.361, 0.0, 0.0], [0.0, 11.361, 0.0], [0.0, 0.0, 30.513]], "sites_fractional": [["Ge", 0.9785, 0.9642, 0.4689], ["Ge", 0.2636, 0.2519, 0.4626], ["Ge", 0.9919, 0.4973, 0.4522], ["Ge", 0.2115, 0.7194, 0.4665], ["Ge", 0.5157, 0.9914, 0.4604], ["Ge", 0.7785, 0.2774, 0.4641], ["Ge", 0.5085, 0.5367, 0.4588], ["Ge", 0.7693, 0.7372, 0.4811], ["Ge", 0.1342, 0.3702, 0.4169], ["Ge", 0.3694, 0.1088, 0.4193], ["Ge", 0.1192, 0.8721, 0.4196], ["Ge", 0.3608, 0.6312, 0.4162], ["Ge", 0.6232, 0.3787, 0.4211], ["Ge", 0.8731, 0.1163, 0.423], ["Ge", 0.6454, 0.8601, 0.4221], ["Ge", 0.8591, 0.6284, 0.4162], ["Ge", 0.9992, 0.2445, 0.374], ["Ge", 0.246, 0.9929, 0.3716], ["Ge", 0.9957, 0.7476, 0.3721], ["Ge", 0.2486, 0.498, 0.37], ["Ge", 0.4968, 0.2457, 0.3749], ["Ge", 0.7484, 0.9986, 0.373], ["Ge", 0.5029, 0.7548, 0.3734], ["Ge", 0.7451, 0.4959, 0.3708], ["Ge", 0.125, 0.125, 0.3258], ["Ge", 0.375, 0.375, 0.3258], ["Ge", 0.125, 0.625, 0.3258], ["Ge", 0.375, 0.875, 0.3258], ["Ge", 0.625, 0.125, 0.3258], ["Ge", 0.875, 0.375, 0.3258], ["Ge", 0.625, 0.625, 0.3258], ["Ge", 0.875, 0.875, 0.3258], ["Ge", 0.0, 0.0, 0.2792], ["Ge", 0.25, 0.25, 0.2792], ["Ge", 0.0, 0.5, 0.2792], ["Ge", 0.25, 0.75, 0.2792], ["Ge", 0.5, 0.0, 0.2792], ["Ge", 0.75, 0.25, 0.2792], ["Ge", 0.5, 0.5, 0.2792], ["Ge", 0.75, 0.75, 0.2792], ["Ge", 0.125, 0.375, 0.2327], ["Ge", 0.375, 0.125, 0.2327], ["Ge", 0.125, 0.875, 0.2327], ["Ge", 0.375, 0.625, 0.2327], ["Ge", 0.625, 0.375, 0.2327], ["Ge", 0.875, 0.125, 0.2327], ["Ge", 0.625, 0.875, 0.2327], ["Ge", 0.875, 0.625, 0.2327], ["Ge", 0.0, 0.25, 0.1862], ["Ge", 0.25, 0.0, 0.1862], ["Ge", 0.0, 0.75, 0.1862], ["Ge", 0.25, 0.5, 0.1862], ["Ge", 0.5, 0.25, 0.1862], ["Ge", 0.75, 0.0, 0.1862], ["Ge", 0.5, 0.75, 0.1862], ["Ge", 0.75, 0.5, 0.1862], ["Ge", 0.125, 0.125, 0.1396], ["Ge", 0.375, 0.375, 0.1396], ["Ge", 0.125, 0.625, 0.1396], ["Ge", 0.375, 0.875, 0.1396], ["Ge", 0.625, 0.125, 0.1396], ["Ge", 0.875, 0.375, 0.1396], ["Ge", 0.625, 0.625, 0.1396], ["Ge", 0.875, 0.875, 0.1396], ["Ge", 0.9998, 0.0008, 0.0908], ["Ge", 0.2505, 0.2498, 0.0916], ["Ge", 0.999, 0.5038, 0.0964], ["Ge", 0.2486, 0.7555, 0.094], ["Ge", 0.494, 0.006, 0.0926], ["Ge", 0.7525, 0.2454, 0.0937], ["Ge", 0.5023, 0.5005, 0.0915], ["Ge", 0.7465, 0.7523, 0.0917], ["Ge", 0.1272, 0.3878, 0.0511], ["Ge", 0.3716, 0.1271, 0.0402], ["Ge", 0.1251, 0.8748, 0.0436], ["Ge", 0.3742, 0.6339, 0.0487], ["Ge", 0.6298, 0.3662, 0.0462], ["Ge", 0.8743, 0.1261, 0.0436], ["Ge", 0.6214, 0.8859, 0.047], ["Ge", 0.8826, 0.6275, 0.0482], ["Ge", 0.0016, 0.2705, 0.0056], ["Ge", 0.2602, 0.9815, 0.9919], ["Ge", 0.0236, 0.7256, 0.9996], ["Ge", 0.2363, 0.5252, 0.0045], ["Ge", 0.5251, 0.2284, 0.9965], ["Ge", 0.7308, 0.0171, 0.9975], ["Ge", 0.4778, 0.7789, 0.0032], ["Ge", 0.7911, 0.4676, 0.0076], ["O", 0.4592, 0.5115, 0.5141], ["Be", 0.4414, 0.3773, 0.5192], ["Be", 0.929, 0.3979, 0.9192], ["O", 0.6115, 0.7799, 0.8484], ["Be", 0.1526, 0.9074, 0.8115], ["O", 0.1335, 0.0146, 0.7837], ["Be", 0.6225, 0.6219, 0.945], ["O", 0.0607, 0.4524, 0.6193], ["O", 0.0473, 0.6882, 0.8541], ["O", 0.5095, 0.4626, 0.6912], ["Be", 0.4871, 0.782, 0.873], ["O", 0.5671, 0.0833, 0.5686], ["Be", 0.0595, 0.1907, 0.6753], ["O", 0.6588, 0.5149, 0.5549], ["Be", 0.8361, 0.4895, 0.72], ["Be", 0.2457, 0.6781, 0.7683], ["O", 0.2727, 0.3757, 0.8179], ["Be", 0.0091, 0.9527, 0.7024], ["O", 0.8804, 0.849, 0.8806], ["Be", 0.6868, 0.248, 0.6269], ["Be", 0.8708, 0.865, 0.9317], ["O", 0.2974, 0.0923, 0.64], ["Be", 0.23, 0.0358, 0.677], ["Be", 0.6912, 0.7942, 0.5828], ["Be", 0.5176, 0.6595, 0.6119], ["Be", 0.7127, 0.4836, 0.9143], ["O", 0.9991, 0.2099, 0.81], ["O", 0.3014, 0.4072, 0.7291], ["O", 0.2763, 0.5382, 0.6562], ["Be", 0.4854, 0.5937, 0.783], ["O", 0.7455, 0.2367, 0.521], ["O", 0.4757, 0.9019, 0.5126], ["O", 0.5692, 0.5561, 0.8242], ["O", 0.6454, 0.1361, 0.6495], ["Be", 0.0773, 0.9175, 0.5543], ["O", 0.3471, 0.5962, 0.7827], ["Be", 0.9393, 0.1789, 0.888], ["O", 0.8157, 0.18, 0.8593], ["Be", 0.5705, 0.7729, 0.7271], ["Be", 0.4703, 0.1878, 0.5669], ["Be", 0.125, 0.7149, 0.7077], ["Be", 0.6869, 0.048, 0.7674], ["O", 0.8707, 0.5521, 0.6267], ["Be", 0.6238, 0.1639, 0.6976], ["O", 0.3786, 0.9046, 0.5853], ["Be", 0.4791, 0.4135, 0.6451], ["Be", 0.0618, 0.7164, 0.7966], ["Be", 0.7374, 0.3085, 0.8588], ["Be", 0.2904, 0.2309, 0.6349], ["O", 0.9145, 0.0013, 0.8189], ["Be", 0.9583, 0.9576, 0.8646], ["Be", 0.4504, 0.0001, 0.5538], ["Be", 0.257, 0.2473, 0.8063], ["Be", 0.5826, 0.4285, 0.8062], ["O", 0.5576, 0.7246, 0.9598], ["O", 0.5023, 0.3163, 0.5581], ["O", 0.8985, 0.378, 0.9758], ["O", 0.869, 0.8026, 0.6438], ["O", 0.1678, 0.2912, 0.678], ["Be", 0.0585, 0.05, 0.6213], ["Be", 0.1536, 0.568, 0.6271], ["Be", 0.8428, 0.9208, 0.6208], ["O", 0.6137, 0.0211, 0.8502], ["O", 0.4267, 0.9023, 0.8852], ["O", 0.9614, 0.7841, 0.9532], ["Be", 0.1183, 0.0027, 0.9014], ["Be", 0.7275, 0.7981, 0.6534], ["O", 0.7908, 0.5724, 0.7632], ["O", 0.699, 0.8096, 0.5322], ["Be", 0.3352, 0.8567, 0.7233], ["O", 0.4693, 0.5214, 0.6059], ["Be", 0.1348, 0.784, 0.8742], ["Be", 0.8126, 0.304, 0.558], ["O", 0.7054, 0.9078, 0.6133], ["O", 0.4251, 0.6616, 0.8788], ["Be", 0.6827, 0.1314, 0.8668], ["Be", 0.7474, 0.5817, 0.6414], ["Be", 0.568, 0.7863, 0.5197], ["O", 0.8896, 0.3874, 0.4722], ["Be", 0.9838, 0.5366, 0.6567], ["O", 0.1136, 0.2179, 0.9717], ["Be", 0.2861, 0.4205, 0.8671], ["Be", 0.0871, 0.5703, 0.8816], ["O", 0.693, 0.8102, 0.7035], ["O", 0.2251, 0.6124, 0.5855], ["O", 0.812, 0.6329, 0.8467], ["O", 0.7836, 0.9519, 0.9509], ["Be", 0.5574, 0.594, 0.5348], ["O", 0.2134, 0.1576, 0.842], ["O", 0.3909, 0.3293, 0.4777], ["O", 0.7979, 0.4085, 0.8891], ["Be", 0.9364, 0.4682, 0.5962], ["Be", 0.7919, 0.5277, 0.5426], ["O", 0.6242, 0.5743, 0.8974], ["Be", 0.111, 0.3161, 0.6186], ["O", 0.2254, 0.9895, 0.9334], ["O", 0.077, 0.3729, 0.7563], ["O", 0.1857, 0.7851, 0.7958], ["O", 0.7247, 0.5247, 0.6898], ["Be", 0.9024, 0.157, 0.6127], ["O", 0.3778, 0.3253, 0.6505], ["Be", 0.8855, 0.503, 0.8622], ["Be", 0.0612, 0.5039, 0.7409], ["Be", 0.6531, 0.8988, 0.8315], ["O", 0.2378, 0.765, 0.9041], ["O", 0.0816, 0.6301, 0.4857], ["Be", 0.3191, 0.8738, 0.9174], ["O", 0.9113, 0.821, 0.4838], ["O", 0.0616, 0.7777, 0.5518], ["O", 0.8538, 0.6363, 0.5198], ["Be", 0.6092, 0.021, 0.624], ["O", 0.0909, 0.0461, 0.6764], ["O", 0.6247, 0.2495, 0.8781], ["O", 0.4784, 0.4151, 0.7756], ["O", 0.6275, 0.1227, 0.9763], ["O", 0.1087, 0.913, 0.8609], ["O", 0.8791, 0.9809, 0.7199], ["O", 0.921, 0.0231, 0.6138], ["Be", 0.4813, 0.0238, 0.8733], ["O", 0.2751, 0.755, 0.5202], ["O", 0.6511, 0.2878, 0.715], ["Be", 0.3345, 0.555, 0.6077], ["Be", 0.5002, 0.258, 0.8962], ["Be", 0.335, 0.4547, 0.7825], ["O", 0.27, 0.7336, 0.7124], ["O", 0.8395, 0.3675, 0.7462], ["O", 0.4735, 0.2906, 0.9475], ["O", 0.9307, 0.4455, 0.8181], ["O", 0.4224, 0.7258, 0.6433], ["O", 0.1263, 0.6187, 0.9807], ["Be", 0.4415, 0.4092, 0.7281], ["Be", 0.6327, 0.4049, 0.685], ["Be", 0.2416, 0.2026, 0.5517], ["O", 0.4264, 0.4203, 0.8842], ["O", 0.9962, 0.0594, 0.8984], ["Be", 0.435, 0.8602, 0.6301], ["Be", 0.9117, 0.7278, 0.863], ["Be", 0.962, 0.3355, 0.7256], ["O", 0.6057, 0.1, 0.483], ["Be", 0.8676, 0.8955, 0.7963], ["Be", 0.4932, 0.5426, 0.8735], ["O", 0.0708, 0.6499, 0.6589], ["O", 0.3686, 0.8699, 0.9744], ["Be", 0.2815, 0.0197, 0.5961], ["O", 0.0263, 0.2035, 0.6234], ["O", 0.2826, 0.9815, 0.7186], ["O", 0.9217, 0.7683, 0.7909], ["O", 0.8728, 0.4228, 0.5567], ["O", 0.6214, 0.3697, 0.6302], ["Be", 0.9792, 0.7179, 0.5153], ["Be", 0.3664, 0.3779, 0.9321], ["Be", 0.2273, 0.0638, 0.7536], ["O", 0.7838, 0.1492, 0.7695], ["Be", 0.5755, 0.4257, 0.5829], ["O", 0.0291, 0.0027, 0.5198], ["Be", 0.7705, 0.8957, 0.7296], ["O", 0.1051, 0.6265, 0.7537], ["O", 0.9669, 0.485, 0.7033], ["O", 0.5117, 0.9524, 0.6525], ["O", 0.7147, 0.5284, 0.9622], ["O", 0.3551, 0.1126, 0.5568], ["O", 0.6019, 0.0554, 0.7282], ["Be", 0.8161, 0.4386, 0.7899], ["Be", 0.5221, 0.964, 0.703], ["Be", 0.334, 0.6609, 0.675], ["O", 0.6666, 0.6899, 0.6226], ["Be", 0.8781, 0.1163, 0.731], ["O", 0.568, 0.6518, 0.7469], ["Be", 0.9874, 0.7623, 0.6615], ["O", 0.252, 0.3022, 0.9067], ["Be", 0.1983, 0.3085, 0.7319], ["Be", 0.732, 0.2836, 0.7575], ["O", 0.8016, 0.2377, 0.6013], ["Be", 0.179, 0.7072, 0.5547], ["O", 0.9759, 0.5184, 0.901], ["Be", 0.6469, 0.1355, 0.5276], ["O", 0.2173, 0.5391, 0.8792], ["O", 0.4693, 0.8592, 0.7293], ["Be", 0.3875, 0.8068, 0.5455], ["O", 0.3272, 0.4728, 0.9645], ["Be", 0.0121, 0.3433, 0.8022], ["Be", 0.658, 0.6462, 0.8519], ["O", 0.5952, 0.662, 0.4865], ["Be", 0.8399, 0.6599, 0.797], ["O", 0.1817, 0.2184, 0.5083], ["O", 0.0463, 0.8256, 0.7003], ["Be", 0.1053, 0.124, 0.8131], ["O", 0.2405, 0.1983, 0.759], ["O", 0.955, 0.208, 0.7082], ["O", 0.7286, 0.9157, 0.7817], ["O", 0.7036, 0.3616, 0.8069], ["Be", 0.2955, 0.19, 0.8801], ["Be", 0.1255, 0.2735, 0.9257], ["O", 0.2212, 0.2762, 0.5926], ["O", 0.0017, 0.2895, 0.9044], ["Be", 0.2848, 0.4009, 0.6769], ["Be", 0.6806, 0.5955, 0.7322], ["Be", 0.2959, 0.6475, 0.89], ["Be", 0.8795, 0.135, 0.8143], ["O", 0.502, 0.7172, 0.5597], ["O", 0.1482, 0.983, 0.591], ["O", 0.4228, 0.146, 0.8816]]}, "definitions": "The barrier for holes is the channel's valence edge less the insulator's, and that for electrons is the insulator's conduction edge less the channel's. By our own rule, the glass's valence edge passes over one filled level for every 20 anions, which in oxides usually puts it 0.2 to 0.7 eV under the highest, and with nitrogen can put it further. Its conduction edge passes over up to as many empty levels that are spread over fewer than ten atoms.", "run_times": ["r²SCAN and HSE06 on the channel's crystal in our DFT code (8 atoms): 44 s on 16 vCPUs (Intel Xeon).", "melt, quench and vibrations of the glass with PET-MAD, 6 runs (152 atoms): 3,662 to 5,825 s each on 4 vCPUs (AMD EPYC).", "r²SCAN relaxation of the glass in our DFT code, 6 runs (152 atoms): 61 to 230 s each on 16 vCPUs (AMD EPYC, Intel Xeon).", "levels of the glass in our DFT code, once with HSE06 and twice with dielectric-dependent PBE0, 6 runs (152 atoms): 126 to 235 s each on 16 vCPUs (AMD EPYC, Intel Xeon).", "melt and quench of the insulator on the channel with PET-MAD, 10 runs (290 atoms): 648 to 2,577 s each on 16 vCPUs (AMD EPYC, Intel Xeon).", "r²SCAN relaxation of the stack in our DFT code, 10 runs (290 atoms): 181 to 638 s each on 16 vCPUs (AMD EPYC, Intel Xeon)."]}